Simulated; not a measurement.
{"formula": "KFe2(PO4)2", "space_group": "P2_1/c", "property": "Bader charges", "method": {"name": "r²SCAN+U (U = 2.5 eV on Fe), with Bader's analysis of the density", "program": "our DFT code", "known_error": "In our tests on over 100 crystals, our DFT code's and VASP's mean charges of an element differed by 0.01 e in the median, and by about 0.3 e at most, in perchlorates, where our DFT code's match a calculation with all the electrons."}, "notes": ["Sites are numbered by element in the order of the structure's list, and are given only where an element's atoms differ by 0.05 e or more.", "A Bader charge is not an oxidation state: in a salt it's usually smaller, and in an alloy it also counts how the atoms share the space.", "Our own script averages the atoms' charges, and gives any maximum of the density on a bond between two like atoms of a non-metal or metalloid to those atoms.", "The remaining notes are on the crystal's structure and ground state.", "In our tests on oxides, the gap in r²SCAN with a U missed measured ones by 0.5 eV on average, and was about as often too wide as too narrow.", "r²SCAN+U can choose the wrong magnetic order, or give one to a crystal that really has none."], "structure": {"cell": {"a": 7.836, "b": 10.127, "c": 9.156, "beta": 115.32}, "sites": [["K", "4e", 0.1414, 0.1419, 0.0753], ["Fe", "4e", 0.2304, 0.6217, 0.2424], ["Fe", "4e", 0.4304, 0.1196, 0.5523], ["P", "4e", 0.1154, 0.5946, 0.8497], ["P", "4e", 0.4878, 0.161, 0.8642], ["O", "4e", 0.0305, 0.507, 0.2553], ["O", "4e", 0.0914, 0.7179, 0.7464], ["O", "4e", 0.0951, 0.6284, 0.0042], ["O", "4e", 0.3142, 0.5341, 0.8935], ["O", "4e", 0.347, 0.6108, 0.4856], ["O", "4e", 0.3389, 0.2318, 0.9024], ["O", "4e", 0.3899, 0.045, 0.7433], ["O", "4e", 0.4491, 0.745, 0.2385]], "relaxed_in": "r²SCAN+U (U = 2.5 eV on Fe)", "starting_structure": "a calculated one from the Materials Project"}, "values": {"mean_charges_e": {"K": 0.89, "Fe": 1.78, "P": 3.88, "O": -1.52}, "charges_of_unlike_sites_e": {"Fe1": 2.07, "Fe2": 1.48}, "mean_basin_volumes_Å3": {"K": 20.1, "Fe": 9.2, "P": 2.8, "O": 15.0}}, "ground_state": {"method": "r²SCAN+U", "program": "our DFT code", "energy_above_hull_meV_per_atom": 0, "magnetic_order": "antiferromagnetic"}, "run_times": {"this_property": ["Our DFT code, r²SCAN+U single point with Bader charges (52 atoms, 72 k-points, spin-polarised): 5.0 min on 16 vCPUs (AMD EPYC)."]}}